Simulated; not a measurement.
{"formula": "V(OH)Cl", "space_group": "R3m", "property": "orbital make-up of the electronic states", "method": {"name": "r²SCAN+U+rVV10 (U = 1 eV on V), with Löwdin's projections of the states", "program": "our DFT code", "known_error": "In our tests on eleven compounds of Cr to Ni, VASP's U, which acts on other orbitals than our DFT code's, gave the d states 1 to 9 points more of the valence edge, in one made the lowest empty state another band's, and moved the d states' centre up by up to 0.4 eV and the anion's p down by up to 0.6 in the five where those were compared, while another choice of orbitals often changes a share by 10 to 60% of itself."}, "notes": ["Our DFT code projects the states on free atoms' orbitals, made orthogonal by Löwdin's method, and our own script averages over energy, so counts and shares are approximate.", "A shell's centre is the mean energy of the middle 80% of its filled states, over all its element's atoms, and its marks are the means around their 10% and 90% points. Its count includes its share of the bonds, so a formally empty shell has one too.", "What a shell has below the lowest energy that is counted, as in the 2s bands of N, O and F, is left out, so its count can be short.", "Energies are from the valence-band top, and states are counted down to −12 eV. A shell may have gaps between its marks, so its centre is a mean and needn't be a level. Weight in a distant band can pull a mark far out, and the centre too.", "The U lowers the filled states of the shell that it acts on and raises the empty ones, so these figures depend on its size.", "The shares of the highest filled and the lowest empty state are means over any states that are degenerate with them. Those within 0.3 eV can differ, since a flatter band nearby can outweigh that state.", "The rest of the states lies in shells that aren't named, such as most elements' outer s, or in no orbital, as between the atoms. At the lowest empty state it is so large that the named shells are a poor description. Most metals' empty p shells aren't projected on, so their neighbours' counts and shares take in part of that weight.", "The remaining notes are on the crystal's structure and ground state.", "In our tests on oxides, the gap in r²SCAN with a U missed measured ones by 0.5 eV on average, and was about as often too wide as too narrow.", "r²SCAN+U+rVV10 can choose the wrong magnetic order, or give one to a crystal that really has none."], "caution": "The crystal's structure or ground state is in some doubt; see the notes after the results.", "structure": {"cell": {"a": 3.378, "c": 15.843}, "sites": [["V", "3a", 0, 0, 0], ["O", "3a", 0, 0, 0.2751], ["H", "3a", 0, 0, 0.2141], ["Cl", "3a", 0, 0, 0.765]], "relaxed_in": "r²SCAN+U+rVV10 (U = 1 eV on V)", "starting_structure": "a calculated one from the Alexandria database"}, "values": {"filled_shells": {"V 3d": {"electrons_per_atom": 3.5, "centre_eV": -0.89, "lower_mark_eV": -5.0, "upper_mark_eV": 0.0}, "O 2p": {"electrons_per_atom": 5.1, "centre_eV": -5.42, "lower_mark_eV": -8.2, "upper_mark_eV": -3.9}, "H 1s": {"electrons_per_atom": 0.3, "centre_eV": -8.07, "lower_mark_eV": -8.4, "upper_mark_eV": -5.7}, "Cl 3p": {"electrons_per_atom": 5.5, "centre_eV": -4.62, "lower_mark_eV": -5.9, "upper_mark_eV": -3.5}}, "shares_within_0.3_eV_of_the_valence_band_top_percent": {"V 3d": 91, "Cl 3p": 4, "O 2p": 3, "the rest": 1}, "shares_within_0.3_eV_of_the_conduction_band_bottom_percent": {"V 3d": 75, "Cl 3p": 5, "H 1s": 3, "O 2p": 3, "the rest": 15}, "shares_of_the_highest_filled_state_percent": {"V 3d": 93, "Cl 3p": 4, "O 2p": 2, "the rest": 1}, "shares_of_the_lowest_empty_state_percent": {"H 1s": 15, "V 3d": 1, "Cl 3p": 1, "O 2p": 1, "the rest": 83}}, "ground_state": {"method": "r²SCAN+U+rVV10", "program": "our DFT code", "energy_above_hull_meV_per_atom": 42, "magnetic_order": "antiferromagnetic"}, "notes_on_the_results": {"notes": ["The remaining notes are on the crystal's structure and ground state.", "A non-collinear magnetic order, of which none was calculated, is likely to be lower.", "In its magnetic order, a distortion strains the crystal by up to 0.5% and shifts atoms by up to 0.04 Å, which is averaged out in the structure that is given."]}, "run_times": {"this_property": ["Our DFT code, r²SCAN+U+rVV10 single point with density of states (16 atoms, 5×5×5 k-mesh, 10×10×10 k-mesh for the density of states, spin-polarised): 77 s on 16 vCPUs (Intel Xeon)."]}}